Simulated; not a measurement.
{"material": "amorphous Si₀.₆Hf₀.₄O₁.₇₁N₀.₁₉ on Si₃Ge", "family": "amorphous insulators on silicon, germanium and other cubic channels", "design": {"channel": "Si3Ge", "host": "Si", "guest": "Hf", "share": 0.4, "nitrogen": 0.1}, "what": "one periodic stack of amorphous Si₀.₆Hf₀.₄O₁.₇₁N₀.₁₉ and Si₃Ge(001), with two interfaces", "formula": "Hf17Ge24N10O87Si90", "method": "A stack is periodic, with two abrupt interfaces on Si₃Ge(001), and has no native oxide, interlayer, hydrogen or fixed charge. The insulator has just enough extra anions to take the electrons of the faces' cut bonds. The channel is an unstrained, ordered cell of eight atoms, and not a random alloy. The insulator was melted and quenched between the faces by the learned potential PET-MAD, with every mass set to 25 u, under restraints that keep the channel whole, its back bonds free of anions, the anions apart and the film unpolarised. Then r²SCAN relaxed it for up to about eight steps at one k-point, with the channel's inner planes held, and lined up the two sides by the potentials at their atoms. The insulator's edges are medians over 6 cells of the glass alone, which PET-MAD quenched and r²SCAN relaxed. They are from PBE0 with 1/ε∞ of exact exchange, in one snapshot of PET-MAD's zero-point and 300 K vibrations. The channel's edges are HSE06's at r²SCAN's lattice, with the valence edge raised as spin–orbit coupling raises r²SCAN's. The code is our DFT code, but for the channel's lattice and spin–orbit shift and the glass's ε∞, which are VASP's.", "check_against_measurements": {"summary": "This method failed its check, against internal photoemission from one group on 12 channels and photoemission from seven groups on silicon. Between channels, a change in the insulator's conduction edge over the channel's valence edge was 0.68 eV off (root mean square), where 0.5 was allowed and predicting no change gives 0.70. A change of insulator was 0.69 eV off for electrons, against 0.64, and 0.87 for holes, against 0.92. Without silica, both were about twice as far off as predicting no change. Against internal photoemission, the conduction edges of insulators other than silica lay 0.5 eV too low on silicon, on average, and 0.5 eV too high on germanium. Barriers for holes were 0.7 eV too high on average, and Al₂O₃'s and HfO₂'s on silicon 0.9 to 2.3 eV too high. Nine of the alloy channels weren't compared, SiGe among them. The channel's gap, which the barrier for electrons subtracts, is unchecked, as are the density, the permittivity and the bonds.", "properties": {}}, "caveats": ["The potential feels no long-range field, and it sets where the ions near the interface end up, and so the interface's dipole. Melting eight pairs again in r²SCAN moved their mean barriers by up to 0.7 eV, and the standard errors leave that out.", "A stack has a gap if r²SCAN gives it over 0.3 eV at its one k-point. The others are averaged in, and the mean is unsound if they are the majority.", "By our own rule, a cell is partly crystallised if its cations' strongest Bragg peak is over half a perfect crystal's. Glassy ones have 0.15 to 0.4 of it, and some lie between.", "The hybrid's gaps of these glasses can miss those of real films by about 2 eV either way. Silica's is 9.9 eV against a measured 8.9 (Afanas'ev and Stesmans, 2000)."], "against_photoemission": "This very pair wasn't compared. In the check's Si₀.₆Hf₀.₄O₂ on Si, the insulator's conduction edge over the channel's valence edge is 0.28 eV above one group's measured value, and the barrier for holes is 1.22 eV above one group's measured value. Nitrogen moves the valence edge, and this design may miss by another amount.", "this_stack": {"electron_barrier_ev": 3.339, "hole_barrier_ev": 2.911, "r2scan_gap_at_one_k_point_ev": 0.611}, "mean_of_all_stacks": {"electron_barrier_ev": 2.358, "hole_barrier_ev": 3.893, "percent_with_a_gap": 70.0}, "partly_crystallised": false, "strongest_bragg_peak_of_the_cations": 0.23, "mean_atom_of_the_channel_faces": {"bonds_to_insulator_anions": 1.938, "bonds_to_insulator_cations": 0.125, "bonds_along_the_face": 0.0, "share_with_under_four_bonds": 0.062}, "largest_force_left_ev_angstrom": 0.096, "quench_ps": 13.8, "structure_from_learned_potential": {"lattice_angstrom": [[10.99, 0.0, 0.0], [0.0, 10.99, 0.0], [0.0, 0.0, 32.116]], "sites_fractional": [["Si", 0.0168, 0.0252, 0.4236], ["Si", 0.231, 0.2149, 0.4292], ["Si", 0.999, 0.4872, 0.4281], ["Si", 0.2815, 0.7861, 0.43], ["Si", 0.4874, 0.9843, 0.4177], ["Si", 0.7828, 0.296, 0.4381], ["Si", 0.5143, 0.5261, 0.4289], ["Si", 0.7238, 0.715, 0.4328], ["Ge", 0.1272, 0.365, 0.3867], ["Si", 0.3731, 0.1267, 0.3821], ["Ge", 0.1247, 0.8731, 0.3863], ["Si", 0.3765, 0.6342, 0.3866], ["Ge", 0.6273, 0.3775, 0.3905], ["Si", 0.8737, 0.1433, 0.3886], ["Ge", 0.6304, 0.8599, 0.3846], ["Si", 0.876, 0.6234, 0.3884], ["Si", 0.9985, 0.2509, 0.3418], ["Ge", 0.2483, 0.9992, 0.3407], ["Si", 0.9972, 0.7476, 0.3439], ["Ge", 0.2518, 0.501, 0.3443], ["Si", 0.503, 0.2537, 0.3436], ["Ge", 0.7535, 0.0039, 0.3447], ["Si", 0.499, 0.7478, 0.3409], ["Ge", 0.7516, 0.5005, 0.3433], ["Si", 0.1236, 0.1264, 0.2994], ["Si", 0.3764, 0.3736, 0.2994], ["Si", 0.1236, 0.6264, 0.2994], ["Si", 0.3764, 0.8736, 0.2994], ["Si", 0.6236, 0.1264, 0.2994], ["Si", 0.8764, 0.3736, 0.2994], ["Si", 0.6236, 0.6264, 0.2994], ["Si", 0.8764, 0.8736, 0.2994], ["Si", 0.9986, 0.0014, 0.2576], ["Si", 0.2514, 0.2486, 0.2576], ["Si", 0.9986, 0.5014, 0.2576], ["Si", 0.2514, 0.7486, 0.2576], ["Si", 0.4986, 0.0014, 0.2576], ["Si", 0.7514, 0.2486, 0.2576], ["Si", 0.4986, 0.5014, 0.2576], ["Si", 0.7514, 0.7486, 0.2576], ["Ge", 0.1236, 0.3736, 0.2148], ["Si", 0.3764, 0.1264, 0.2148], ["Ge", 0.1236, 0.8736, 0.2148], ["Si", 0.3764, 0.6264, 0.2148], ["Ge", 0.6236, 0.3736, 0.2148], ["Si", 0.8764, 0.1264, 0.2148], ["Ge", 0.6236, 0.8736, 0.2148], ["Si", 0.8764, 0.6264, 0.2148], ["Si", 0.9986, 0.2486, 0.1711], ["Ge", 0.2514, 0.0014, 0.1711], ["Si", 0.9986, 0.7486, 0.1711], ["Ge", 0.2514, 0.5014, 0.1711], ["Si", 0.4986, 0.2486, 0.1711], ["Ge", 0.7514, 0.0014, 0.1711], ["Si", 0.4986, 0.7486, 0.1711], ["Ge", 0.7514, 0.5014, 0.1711], ["Si", 0.1236, 0.1264, 0.1283], ["Si", 0.3764, 0.3736, 0.1283], ["Si", 0.1236, 0.6264, 0.1283], ["Si", 0.3764, 0.8736, 0.1283], ["Si", 0.6236, 0.1264, 0.1283], ["Si", 0.8764, 0.3736, 0.1283], ["Si", 0.6236, 0.6264, 0.1283], ["Si", 0.8764, 0.8736, 0.1283], ["Si", 0.9947, 0.0064, 0.0859], ["Si", 0.246, 0.2519, 0.0846], ["Si", 0.9961, 0.5038, 0.0872], ["Si", 0.253, 0.7467, 0.0885], ["Si", 0.4987, 0.0045, 0.0863], ["Si", 0.7452, 0.2471, 0.0852], ["Si", 0.5024, 0.4957, 0.086], ["Si", 0.7526, 0.746, 0.0874], ["Ge", 0.1138, 0.3809, 0.0422], ["Si", 0.3655, 0.119, 0.0432], ["Ge", 0.1066, 0.8539, 0.048], ["Si", 0.38, 0.6239, 0.046], ["Ge", 0.6176, 0.3663, 0.0404], ["Si", 0.867, 0.1254, 0.0412], ["Ge", 0.6319, 0.8762, 0.0468], ["Si", 0.8701, 0.6207, 0.0436], ["Si", 0.9723, 0.269, 0.0001], ["Ge", 0.2652, 0.9464, 0.0074], ["Si", 0.9766, 0.734, 0.9927], ["Ge", 0.2151, 0.5482, 0.0028], ["Si", 0.4772, 0.2439, 0.9983], ["Ge", 0.768, 0.9675, 0.9945], ["Si", 0.4994, 0.7599, 0.0071], ["Ge", 0.7672, 0.4777, 0.9964], ["O", 0.392, 0.8507, 0.9936], ["O", 0.7955, 0.2793, 0.897], ["O", 0.9979, 0.7223, 0.7152], ["O", 0.2128, 0.1339, 0.9113], ["O", 0.568, 0.0582, 0.4521], ["O", 0.0399, 0.1743, 0.5378], ["O", 0.1516, 0.4822, 0.868], ["Hf", 0.9499, 0.2366, 0.586], ["O", 0.5724, 0.1437, 0.888], ["O", 0.6311, 0.9893, 0.7737], ["O", 0.4982, 0.5011, 0.9666], ["O", 0.9898, 0.3567, 0.8234], ["Hf", 0.1863, 0.5946, 0.5119], ["O", 0.0397, 0.5743, 0.5463], ["O", 0.2025, 0.794, 0.6595], ["O", 0.8938, 0.0829, 0.6187], ["Hf", 0.2278, 0.0692, 0.723], ["O", 0.7934, 0.7817, 0.4713], ["N", 0.699, 0.987, 0.9418], ["O", 0.0848, 0.5909, 0.7987], ["O", 0.2426, 0.755, 0.4782], ["Si", 0.9463, 0.3836, 0.6862], ["Si", 0.2415, 0.3642, 0.5778], ["Si", 0.6862, 0.2921, 0.5337], ["N", 0.7077, 0.2196, 0.7899], ["Si", 0.2157, 0.3633, 0.7078], ["Si", 0.2851, 0.0062, 0.9174], ["O", 0.2539, 0.4464, 0.5367], ["Si", 0.5456, 0.4886, 0.8657], ["O", 0.3301, 0.9195, 0.7227], ["Hf", 0.021, 0.4431, 0.7714], ["O", 0.6356, 0.6266, 0.5747], ["O", 0.5442, 0.1989, 0.7351], ["O", 0.599, 0.178, 0.5436], ["O", 0.7311, 0.2711, 0.4852], ["O", 0.3881, 0.0254, 0.5181], ["O", 0.2498, 0.6906, 0.8529], ["Si", 0.9155, 0.6472, 0.9028], ["Si", 0.0971, 0.3482, 0.8583], ["Si", 0.5266, 0.7329, 0.8154], ["O", 0.743, 0.884, 0.6027], ["Hf", 0.5815, 0.0299, 0.5112], ["Si", 0.0322, 0.5286, 0.5937], ["Hf", 0.5345, 0.5702, 0.5136], ["O", 0.2218, 0.2242, 0.6893], ["O", 0.1813, 0.7527, 0.5588], ["O", 0.6128, 0.3778, 0.842], ["O", 0.7598, 0.0924, 0.7153], ["Hf", 0.5909, 0.7993, 0.5841], ["O", 0.6281, 0.5586, 0.9016], ["Si", 0.8602, 0.8939, 0.4941], ["Si", 0.8979, 0.3659, 0.9165], ["O", 0.9504, 0.2798, 0.6492], ["Hf", 0.8351, 0.9354, 0.9003], ["N", 0.1927, 0.3624, 0.7597], ["N", 0.4128, 0.8415, 0.5927], ["O", 0.8637, 0.5197, 0.7531], ["O", 0.8946, 0.8614, 0.9796], ["O", 0.2637, 0.2224, 0.5696], ["Si", 0.4196, 0.4677, 0.6484], ["Si", 0.726, 0.9177, 0.8051], ["Hf", 0.9164, 0.1242, 0.6902], ["O", 0.3376, 0.4065, 0.6117], ["O", 0.4027, 0.6139, 0.644], ["O", 0.7605, 0.978, 0.5163], ["O", 0.5713, 0.1589, 0.9729], ["N", 0.0337, 0.2956, 0.9031], ["Si", 0.3317, 0.8044, 0.7543], ["O", 0.3849, 0.6559, 0.5322], ["Si", 0.071, 0.8583, 0.5552], ["O", 0.6295, 0.4732, 0.7371], ["O", 0.6103, 0.4211, 0.5412], ["O", 0.2596, 0.6886, 0.735], ["Si", 0.387, 0.4376, 0.9406], ["O", 0.8184, 0.755, 0.8961], ["Hf", 0.7085, 0.1947, 0.8525], ["O", 0.0906, 0.5455, 0.4623], ["O", 0.2623, 0.5092, 0.9512], ["Si", 0.5672, 0.0716, 0.9312], ["Si", 0.0695, 0.1545, 0.9222], ["Hf", 0.2126, 0.1346, 0.5205], ["O", 0.5509, 0.8455, 0.5261], ["N", 0.8842, 0.3694, 0.9713], ["O", 0.4434, 0.4757, 0.471], ["O", 0.9803, 0.0435, 0.909], ["O", 0.3432, 0.4311, 0.6909], ["O", 0.9975, 0.8802, 0.5982], ["Si", 0.3026, 0.8246, 0.8441], ["Si", 0.7535, 0.5313, 0.7205], ["O", 0.0906, 0.3821, 0.5916], ["Si", 0.6179, 0.575, 0.9512], ["O", 0.1243, 0.6853, 0.999], ["O", 0.4067, 0.3246, 0.7981], ["O", 0.3835, 0.3061, 0.9647], ["O", 0.6628, 0.7856, 0.8157], ["Hf", 0.3484, 0.8511, 0.5323], ["N", 0.0825, 0.4573, 0.6957], ["O", 0.4489, 0.813, 0.8486], ["O", 0.934, 0.2852, 0.7245], ["O", 0.8824, 0.503, 0.8973], ["O", 0.1296, 0.1064, 0.4446], ["O", 0.8931, 0.3943, 0.4466], ["O", 0.1302, 0.5971, 0.6236], ["O", 0.2673, 0.134, 0.7762], ["O", 0.9541, 0.652, 0.9514], ["O", 0.8743, 0.9179, 0.6699], ["Hf", 0.2871, 0.7204, 0.6156], ["O", 0.259, 0.9252, 0.8768], ["O", 0.024, 0.6842, 0.8717], ["O", 0.3879, 0.8898, 0.4401], ["O", 0.2055, 0.2668, 0.8394], ["O", 0.5206, 0.5901, 0.8296], ["O", 0.0541, 0.1744, 0.9729], ["O", 0.5874, 0.7114, 0.9688], ["O", 0.9644, 0.8281, 0.5227], ["Hf", 0.8489, 0.8075, 0.7197], ["O", 0.2776, 0.2449, 0.4756], ["Si", 0.1282, 0.612, 0.846], ["O", 0.8128, 0.4552, 0.6788], ["Hf", 0.7135, 0.4697, 0.6027], ["Hf", 0.5716, 0.3417, 0.7755], ["O", 0.5641, 0.4402, 0.6385], ["O", 0.17, 0.9579, 0.5384], ["N", 0.7909, 0.316, 0.5716], ["Hf", 0.1401, 0.6507, 0.6927], ["Si", 0.66, 0.1219, 0.7523], ["O", 0.2094, 0.9496, 0.9565], ["O", 0.2648, 0.8577, 0.7966], ["O", 0.7364, 0.6738, 0.7065], ["O", 0.8914, 0.5269, 0.6074], ["O", 0.0517, 0.0396, 0.7161], ["O", 0.9399, 0.9735, 0.4624], ["O", 0.4285, 0.0143, 0.9298], ["N", 0.6171, 0.6218, 0.4561], ["Si", 0.2709, 0.2735, 0.7939], ["N", 0.7649, 0.0031, 0.8474], ["Si", 0.8727, 0.9347, 0.6196], ["O", 0.4638, 0.7519, 0.7699], ["O", 0.425, 0.441, 0.892], ["O", 0.8396, 0.8787, 0.7748]]}, "structure_after_r2scan": {"lattice_angstrom": [[10.99, 0.0, 0.0], [0.0, 10.99, 0.0], [0.0, 0.0, 32.116]], "sites_fractional": [["Si", 0.0152, 0.0283, 0.4223], ["Si", 0.2268, 0.2197, 0.4275], ["Si", 0.9963, 0.4879, 0.4261], ["Si", 0.2757, 0.7899, 0.428], ["Si", 0.4829, 0.9844, 0.4167], ["Si", 0.7839, 0.2946, 0.4348], ["Si", 0.5163, 0.5262, 0.4256], ["Si", 0.7238, 0.7227, 0.4304], ["Ge", 0.1249, 0.3675, 0.385], ["Si", 0.3704, 0.1287, 0.3822], ["Ge", 0.1213, 0.876, 0.3851], ["Si", 0.374, 0.6351, 0.3865], ["Ge", 0.6275, 0.3759, 0.3889], ["Si", 0.8744, 0.1446, 0.3869], ["Ge", 0.6275, 0.8638, 0.3834], ["Si", 0.8758, 0.6271, 0.388], ["Si", 0.999, 0.2513, 0.3404], ["Ge", 0.2482, 0.0004, 0.34], ["Si", 0.9968, 0.7479, 0.3428], ["Ge", 0.2523, 0.5021, 0.3432], ["Si", 0.5022, 0.2525, 0.3429], ["Ge", 0.7539, 0.0048, 0.3437], ["Si", 0.4979, 0.7475, 0.3403], ["Ge", 0.7529, 0.5018, 0.3427], ["Si", 0.1236, 0.1264, 0.2994], ["Si", 0.3764, 0.3736, 0.2994], ["Si", 0.1236, 0.6264, 0.2994], ["Si", 0.3764, 0.8736, 0.2994], ["Si", 0.6236, 0.1264, 0.2994], ["Si", 0.8764, 0.3736, 0.2994], ["Si", 0.6236, 0.6264, 0.2994], ["Si", 0.8764, 0.8736, 0.2994], ["Si", 0.9986, 0.0014, 0.2576], ["Si", 0.2514, 0.2486, 0.2576], ["Si", 0.9986, 0.5014, 0.2576], ["Si", 0.2514, 0.7486, 0.2576], ["Si", 0.4986, 0.0014, 0.2576], ["Si", 0.7514, 0.2486, 0.2576], ["Si", 0.4986, 0.5014, 0.2576], ["Si", 0.7514, 0.7486, 0.2576], ["Ge", 0.1236, 0.3736, 0.2148], ["Si", 0.3764, 0.1264, 0.2148], ["Ge", 0.1236, 0.8736, 0.2148], ["Si", 0.3764, 0.6264, 0.2148], ["Ge", 0.6236, 0.3736, 0.2148], ["Si", 0.8764, 0.1264, 0.2148], ["Ge", 0.6236, 0.8736, 0.2148], ["Si", 0.8764, 0.6264, 0.2148], ["Si", 0.9986, 0.2486, 0.1711], ["Ge", 0.2514, 0.0014, 0.1711], ["Si", 0.9986, 0.7486, 0.1711], ["Ge", 0.2514, 0.5014, 0.1711], ["Si", 0.4986, 0.2486, 0.1711], ["Ge", 0.7514, 0.0014, 0.1711], ["Si", 0.4986, 0.7486, 0.1711], ["Ge", 0.7514, 0.5014, 0.1711], ["Si", 0.1236, 0.1264, 0.1283], ["Si", 0.3764, 0.3736, 0.1283], ["Si", 0.1236, 0.6264, 0.1283], ["Si", 0.3764, 0.8736, 0.1283], ["Si", 0.6236, 0.1264, 0.1283], ["Si", 0.8764, 0.3736, 0.1283], ["Si", 0.6236, 0.6264, 0.1283], ["Si", 0.8764, 0.8736, 0.1283], ["Si", 0.9962, 0.0016, 0.0846], ["Si", 0.2504, 0.2493, 0.0852], ["Si", 0.996, 0.5059, 0.0868], ["Si", 0.2601, 0.7417, 0.0898], ["Si", 0.5004, 0.0039, 0.0867], ["Si", 0.7473, 0.2454, 0.0855], ["Si", 0.506, 0.4925, 0.0861], ["Si", 0.7521, 0.7457, 0.0876], ["Ge", 0.1124, 0.3745, 0.0437], ["Si", 0.3767, 0.1256, 0.0425], ["Ge", 0.141, 0.8718, 0.0491], ["Si", 0.3903, 0.6278, 0.0455], ["Ge", 0.6242, 0.367, 0.0399], ["Si", 0.8682, 0.1247, 0.0409], ["Ge", 0.6336, 0.8786, 0.0471], ["Si", 0.8655, 0.6194, 0.0432], ["Si", 0.9762, 0.2655, 0.0006], ["Ge", 0.288, 0.9595, 0.0043], ["Si", 0.9589, 0.7416, 0.9932], ["Ge", 0.2409, 0.52, 0.0063], ["Si", 0.4906, 0.2455, 0.9979], ["Ge", 0.7632, 0.9757, 0.9948], ["Si", 0.5089, 0.7613, 0.0057], ["Ge", 0.7731, 0.4746, 0.9961], ["O", 0.4029, 0.8505, 0.9904], ["O", 0.8075, 0.2827, 0.8968], ["O", 0.0236, 0.7192, 0.7186], ["O", 0.2208, 0.1358, 0.9118], ["O", 0.5656, 0.0625, 0.4493], ["O", 0.0365, 0.1753, 0.5382], ["O", 0.1699, 0.4834, 0.8721], ["Hf", 0.9493, 0.2393, 0.586], ["O", 0.5815, 0.1491, 0.8873], ["O", 0.6492, 0.9883, 0.7733], ["O", 0.505, 0.5054, 0.9657], ["O", 0.0127, 0.3601, 0.8248], ["Hf", 0.182, 0.6038, 0.5091], ["O", 0.0336, 0.5833, 0.5429], ["O", 0.2092, 0.7994, 0.6582], ["O", 0.8963, 0.0854, 0.6196], ["Hf", 0.2424, 0.0648, 0.7251], ["O", 0.788, 0.79, 0.4698], ["N", 0.7037, 0.9881, 0.9409], ["O", 0.1179, 0.591, 0.8013], ["O", 0.2222, 0.7659, 0.4749], ["Si", 0.9768, 0.3806, 0.6873], ["Si", 0.2365, 0.3749, 0.578], ["Si", 0.6899, 0.295, 0.5299], ["N", 0.7247, 0.2193, 0.7898], ["Si", 0.2411, 0.3598, 0.7101], ["Si", 0.2948, 0.0093, 0.9161], ["O", 0.2601, 0.471, 0.5412], ["Si", 0.5608, 0.4895, 0.8648], ["O", 0.3497, 0.9187, 0.7235], ["Hf", 0.049, 0.447, 0.7739], ["O", 0.6261, 0.638, 0.5682], ["O", 0.5662, 0.1987, 0.7335], ["O", 0.5907, 0.1921, 0.5407], ["O", 0.7333, 0.2641, 0.4819], ["O", 0.3833, 0.0371, 0.5152], ["O", 0.2698, 0.6938, 0.8585], ["Si", 0.9346, 0.649, 0.9046], ["Si", 0.1165, 0.3497, 0.8607], ["Si", 0.5456, 0.7347, 0.8151], ["O", 0.7456, 0.8886, 0.6018], ["Hf", 0.5762, 0.0428, 0.5085], ["Si", 0.0231, 0.5382, 0.5904], ["Hf", 0.5349, 0.58, 0.5082], ["O", 0.2445, 0.2194, 0.6922], ["O", 0.179, 0.7585, 0.5557], ["O", 0.6294, 0.3798, 0.8414], ["O", 0.7813, 0.092, 0.7159], ["Hf", 0.5906, 0.8114, 0.5799], ["O", 0.6413, 0.558, 0.9015], ["Si", 0.8547, 0.9025, 0.4928], ["Si", 0.9098, 0.3673, 0.9171], ["O", 0.9719, 0.2796, 0.6491], ["Hf", 0.844, 0.9364, 0.901], ["N", 0.2179, 0.3608, 0.7619], ["N", 0.4102, 0.8407, 0.5881], ["O", 0.8888, 0.5194, 0.7591], ["O", 0.8882, 0.8685, 0.9815], ["O", 0.2586, 0.2357, 0.5659], ["Si", 0.4201, 0.4672, 0.6476], ["Si", 0.744, 0.9185, 0.8052], ["Hf", 0.9356, 0.1242, 0.6902], ["O", 0.3268, 0.3988, 0.6159], ["O", 0.3831, 0.61, 0.6432], ["O", 0.7553, 0.9877, 0.5148], ["O", 0.585, 0.1617, 0.9723], ["N", 0.046, 0.2971, 0.9045], ["Si", 0.3518, 0.8008, 0.7538], ["O", 0.3828, 0.6693, 0.5201], ["Si", 0.0688, 0.8651, 0.5527], ["O", 0.6592, 0.4696, 0.7369], ["O", 0.6253, 0.432, 0.5346], ["O", 0.2843, 0.6858, 0.7324], ["Si", 0.3994, 0.4365, 0.9391], ["O", 0.8351, 0.7551, 0.8991], ["Hf", 0.721, 0.1967, 0.8524], ["O", 0.0901, 0.5421, 0.4604], ["O", 0.2709, 0.5005, 0.9527], ["Si", 0.5757, 0.0758, 0.93], ["Si", 0.0779, 0.1548, 0.9232], ["Hf", 0.2095, 0.1417, 0.5184], ["O", 0.5476, 0.8597, 0.5226], ["N", 0.8914, 0.3682, 0.9717], ["O", 0.4519, 0.4715, 0.4681], ["O", 0.9884, 0.0444, 0.91], ["O", 0.3709, 0.4232, 0.6932], ["O", 0.9995, 0.8851, 0.5965], ["Si", 0.3207, 0.8249, 0.8442], ["Si", 0.7857, 0.5312, 0.7239], ["O", 0.0837, 0.3924, 0.5885], ["Si", 0.6288, 0.5745, 0.951], ["O", 0.0959, 0.7584, 0.011], ["O", 0.4293, 0.31, 0.7993], ["O", 0.3977, 0.3051, 0.9633], ["O", 0.6824, 0.7857, 0.8162], ["Hf", 0.3455, 0.8588, 0.5276], ["N", 0.1128, 0.4539, 0.6961], ["O", 0.4674, 0.8164, 0.8479], ["O", 0.9639, 0.2805, 0.725], ["O", 0.8981, 0.5063, 0.8997], ["O", 0.1287, 0.1086, 0.4432], ["O", 0.8904, 0.3956, 0.4447], ["O", 0.1163, 0.6076, 0.6216], ["O", 0.2755, 0.128, 0.7791], ["O", 0.9816, 0.6571, 0.9529], ["O", 0.8856, 0.9114, 0.6691], ["Hf", 0.2809, 0.725, 0.6123], ["O", 0.2751, 0.9324, 0.8742], ["O", 0.0405, 0.6843, 0.8725], ["O", 0.385, 0.8898, 0.4406], ["O", 0.2268, 0.2699, 0.8422], ["O", 0.5355, 0.592, 0.8292], ["O", 0.0614, 0.1729, 0.9739], ["O", 0.6001, 0.7115, 0.9686], ["O", 0.9594, 0.8374, 0.5211], ["Hf", 0.8765, 0.8098, 0.7214], ["O", 0.2674, 0.2578, 0.4739], ["Si", 0.1506, 0.6131, 0.8494], ["O", 0.852, 0.4619, 0.683], ["Hf", 0.7068, 0.4774, 0.594], ["Hf", 0.5901, 0.3401, 0.7741], ["O", 0.5629, 0.4514, 0.6324], ["O", 0.1683, 0.964, 0.5359], ["N", 0.7905, 0.3159, 0.5692], ["Hf", 0.1601, 0.6501, 0.6917], ["Si", 0.6796, 0.1208, 0.752], ["O", 0.2206, 0.9483, 0.9549], ["O", 0.2803, 0.8461, 0.7963], ["O", 0.7662, 0.6746, 0.7111], ["O", 0.8796, 0.5347, 0.6026], ["O", 0.0675, 0.032, 0.7154], ["O", 0.9342, 0.9806, 0.4605], ["O", 0.4366, 0.0209, 0.93], ["N", 0.6166, 0.6264, 0.4513], ["Si", 0.2903, 0.2681, 0.7962], ["N", 0.7774, 0.0044, 0.8481], ["Si", 0.8756, 0.9368, 0.6196], ["O", 0.4851, 0.7522, 0.7693], ["O", 0.4381, 0.443, 0.8908], ["O", 0.8611, 0.8824, 0.7763]]}, "definitions": "The barrier for holes is the channel's valence edge less the insulator's, and that for electrons is the insulator's conduction edge less the channel's. By our own rule, the glass's valence edge passes over one filled level for every 20 anions, which in oxides usually puts it 0.2 to 0.7 eV under the highest, and with nitrogen can put it further. Its conduction edge passes over up to as many empty levels that are spread over fewer than ten atoms.", "run_times": ["r²SCAN and HSE06 on the channel's crystal in our DFT code (8 atoms): 120 s on 16 vCPUs (Intel Xeon).", "melt, quench and vibrations of the glass with PET-MAD, 6 runs (110 atoms): 2,284 to 2,902 s each on 4 vCPUs (AMD EPYC).", "r²SCAN relaxation of the glass in our DFT code, 6 runs (110 atoms): 137 to 365 s each on 16 vCPUs (AMD EPYC, Intel Xeon).", "levels of the glass in our DFT code, once with HSE06 and twice with dielectric-dependent PBE0, 6 runs (110 atoms): 372 to 637 s each on 16 vCPUs (AMD EPYC, Intel Xeon).", "melt and quench of the insulator on the channel with PET-MAD, 10 runs (228 atoms): 1,138 to 1,678 s each on 16 vCPUs (AMD EPYC).", "r²SCAN relaxation of the stack in our DFT code, 10 runs (228 atoms): 170 to 402 s each on 16 vCPUs (AMD EPYC, Intel Xeon)."]}